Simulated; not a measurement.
{"formula": "Tl2GaPaCl8", "space_group": "P2/m", "property": "effective masses", "method": {"name": "r²SCAN+rVV10 without spin–orbit coupling or phonons, as the bare bands' conductivity masses, averaged over each edge's carriers at 300 K", "program": "The DFT code and BoltzTraP2 26.3.1"}, "notes": ["A carrier's mass is the harmonic mean over directions.", "The distance to the next band is the least at one k-point, among the states within 0.1 eV of the edge.", "A density-of-states mass gives the effective density of states at 300 K, and can lie under the conductivity mass where a band isn't parabolic.", "Values are capped at 50 mₑ. A heavier mass is only rough, and the interpolation's noise can make it far too light.", "In reality an actinide's 5f bands are much changed by spin–orbit coupling and by correlation, which are left out, so the figures for any edge that is made of them are only a rough guide.", "Coordinates of k are in the reciprocal axes of the conventional cell.", "The remaining notes are on the crystal's structure and ground state.", "Few compounds of Pa have been made, so a missing competing phase is likelier than usual.", "Where empty 5f levels set the gap, that in r²SCAN+rVV10 can be far narrower than a hybrid functional's, and we haven't tested it against measurement.", "With spin–orbit coupling a gap in r²SCAN+rVV10 is usually too narrow, so it needn't be nearer the real one than the gap without."], "caution": "Some of these results are doubtful; see the notes after them.", "values": {"electron_mass_mₑ": "over 50", "electron_masses_by_direction_mₑ": {"along a": "over 50", "along c": "over 50", "along b": "over 50"}, "electron_density_of_states_mass_mₑ": 26, "effective_density_of_conduction_states_at_300_K_per_cm3": 3.4e+21, "conduction_bottom_at": "zone-boundary point k = (0.5, 0, 0.5)", "distance_to_the_next_conduction_band_eV": 0.23, "hole_mass_mₑ": 2.6, "hole_masses_by_direction_mₑ": {"along b": 1.6, "at 9° from [101]": 2.2, "at 21° from [10−1]": 17}, "hole_density_of_states_mass_mₑ": 3.9, "effective_density_of_valence_states_at_300_K_per_cm3": 2e+20, "valence_top_at": "zone-boundary point k = (0, 0.5, 0)", "distance_to_the_next_valence_band_eV": 0.42}, "structure": {"cell": {"a": 6.058, "b": 8.82, "c": 7.522, "beta": 89.24}, "sites": [["Tl", "2i", 0, 0.2319, 0], ["Ga", "1g", 0.5, 0, 0.5], ["Pa", "1h", 0.5, 0.5, 0.5], ["Cl", "2m", 0.2347, 0, 0.1988], ["Cl", "2n", 0.3013, 0.5, 0.204], ["Cl", "4o", 0.2484, 0.2885, 0.6176]], "relaxed_in": "r²SCAN+rVV10", "starting_structure": "a calculated one from the Alexandria database"}, "ground_state": {"method": "r²SCAN+rVV10", "program": "dft", "energy_above_hull_meV_per_atom": 143, "magnetic_order": "none"}, "notes_on_the_results": {"notes": ["Electrons, whose edge lies at the zone-boundary point k = (0.5, 0, 0.5): 160 mₑ along a, 3300 along c and 4500 along b, with a harmonic mean of 440. Their density-of-states mass, with all bands and valleys, is 26.1 mₑ. At the edge's own wavevector, the next band lies 0.26 eV higher. Among the states within 0.1 eV of the edge, that vertical distance falls to about 0.23 eV.", "The gap of these bands, 1.00 eV, is well under HSE06's with spin–orbit coupling, 1.77, so their edges may be other states than the real ones, or have other shapes.", "The remaining notes are on the crystal's structure and ground state.", "The crystal's strongest bonds, judged by their lengths, formed chains before its relaxation, and now form a three-dimensional network."], "on_the_method": {"known_error": "We have no test on bands as narrow as its electrons', whose masses depend strongly on the functional, and whose real carriers often hop as small polarons."}}, "run_times": {"this_property": ["r²SCAN+rVV10 single point with band energies, 5 runs (12 atoms, 24 k-points): from 10 s (bands at 42 k-points) to 41 s (bands at 205 k-points) on 16 vCPUs (Intel Xeon), summing to 1.8 min.", "BoltzTraP2, band interpolation and Boltzmann transport (12 atoms, 6 bands, 487 irreducible k-points): 4 s on 4 vCPUs (AMD EPYC).", "Together these used 28 vCPU-minutes."]}}